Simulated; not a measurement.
{"formula": "Ba4HfTi3O12", "space_group": "I4mm", "property": "second-order optical susceptibility", "method": {"name": "r²SCAN perturbation theory to third order, for the electrons at low frequency with the ions held", "program": "The DFT code, with our own scripts for the figures over directions", "known_error": "In our tests on 17 crystals with gaps over 1.5 eV in r²SCAN, a main entry was typically 15% from the one measured with infrared light and at worst 3 times it, in NaNO₂, and small entries were far rougher."}, "notes": ["The response has local fields but no excitons, and keeps r²SCAN's own gap, which is about 2.5 eV on its k-mesh, though a mesh can miss the band edges.", "d is half of χ⁽²⁾, in Voigt's notation with x, y and z along a, b and c. Symmetry, and Kleinman's at low frequency, gives the entries that aren't listed, and all change sign in the inverted crystal.", "A powder's d is Kurtz and Perry's root mean square over orientations, which ignores phase matching. The largest d is a size, without its sign.", "The values leave out spin–orbit coupling.", "The remaining notes are on the crystal's structure and ground state.", "The gap in r²SCAN is typically 20 to 30% too narrow, by our tests."], "caution": "Some of these results are doubtful; see the notes after them.", "structure": {"cell": {"a": 8.061, "c": 8.185}, "sites": [["Ba", "8c", 0.2493, 0.2493, 0], ["Hf", "2a", 0, 0, 0.2527], ["Ti", "2a", 0, 0, 0.7507], ["Ti", "4b", 0, 0.5, 0.2377], ["O", "2a", 0, 0, 0.0001], ["O", "2a", 0, 0, 0.5129], ["O", "4b", 0, 0.5, 0.0154], ["O", "8d", 0.2496, 0, 0.7557], ["O", "8d", 0.2574, 0, 0.2584]], "relaxed_in": "r²SCAN", "starting_structure": "an ordered model of a disordered alloy, made by putting other elements into a structure from the Materials Project or the Crystallography Open Database and relaxing it with the learned potential PET-OMat"}, "values": {"powder_d_pm_per_V": 6.32, "largest_d_with_pump_and_harmonic_polarised_alike_pm_per_V": 7.59, "light_polarised_for_that_d": "at θ = 45° from z, at any φ", "d_pm_per_V": {"d33": 5.41, "d31": 5.35}, "refractive_indices_for_light_polarised": {"across c": 2.318, "along c": 2.237}, "miller_ratio_pm_per_V": 0.082}, "ground_state": {"method": "r²SCAN", "program": "dft", "energy_above_hull_meV_per_atom": 8, "magnetic_order": "none"}, "notes_on_the_results": {"notes": ["Miller's ratio is the powder's d over the cube of the mean linear susceptibility. The run bounds its own numerical error at 0.01 pm/V in an entry of d.", "A vibration at Γ is imaginary, at 229i cm⁻¹, so in r²SCAN the crystal would distort, unless zero-point motion or heat holds it. The values are for the structure as it stands."]}, "run_times": {"this_property": ["r²SCAN DFPT Raman tensors and χ⁽²⁾ with their ground state (20 atoms, 4×4×4 k-mesh, further k-points of its own for the field's response): 1.9 min on 16 vCPUs (AMD EPYC)."]}}